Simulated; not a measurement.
{"property": "binding of a point defect to a dislocation", "host": "BP", "host_structure": "zinc-blende", "dislocation": "30° Shockley partial", "burgers_vector": "1/6⟨112⟩, 1.85 Å long", "line": "⟨110⟩", "glide_plane": "{111}", "core": "P core", "form": "glide set, with its core atoms paired along the line", "defect": "interstitial Ni", "series": ["Interstitials at the 30° Shockley partial (P core) in BP, by defect", "Interstitial Ni at the dislocations of BP, by dislocation"], "definition": "The defect's energy in the perfect crystal less that at its best place found at the core, each over the same cell without it, so that a positive value means attraction. The defect is defined by the atoms added and removed, and may take any shape. The main value has the Fermi level at the middle of each method's own gap, and on each side the charge that HSE06 makes stable there, among those found. The cores' own bands keep their filling.", "cell": "A periodic cell of 576 atoms, 12.8 Å long along the line, has two straight dislocations of opposite sign, joined by a ribbon of intrinsic stacking fault. Each lies 15 Å from the nearest other, and the cell was strained to cancel its mean stress, except along the line. The two cores are chemically unlike, and can carry opposite charges, which shifts each one's electrostatic potential. One dislocation takes the defect.", "method": "Plane-wave PAW DFT in our DFT code, at 0 K, with no vibrations or spin–orbit coupling. Every run has a cutoff of 330 eV (the middle of its fade, and below the program's default for many elements) and Gaussian smearing of 0.01 eV. r²SCAN relaxed the structures, at its own lattice. The values in HSE06 and a dielectric-dependent r²SCAN hybrid (11.4% exact exchange, which is 1/ε∞ in r²SCAN) are single points on those. Each supercell's energy follows our DFT code's search for lower electronic states, magnetic ones included. The reference is a perfect supercell of 576 atoms with the same length along the line. Forces are under 0.02 eV/Å, at the k-point (¼, ¼, ¼). Charged cells have Kumagai and Oba's correction, with r²SCAN's static permittivity (a mean of 8.8), and the two cells are aligned by the potential at the atoms farthest from the cores. A charge counts only where our own test finds its carriers bound to the defect, and not spread through the cell or along a core. A carrier that only a hybrid's own relaxation would trap is missed.", "search": "At the core the learned potential PET-OMat made 96 relaxations, from unlike hollows and other places and from random leaps. At each charge of the main search another learned potential relaxed 76 starts. In 88 more in all, the interstitial had changed places with a near atom. DFT relaxed 28 structures: the lowest of those, and at other charges its own lowest and some with a bond opened, and some for their likeness to the crystal's best. The perfect crystal was searched likewise, with 7 in DFT.", "known_errors": "This kind of calculation missed its small check against measurements. In Si, r²SCAN binds neutral O 44% and neutral B 90% more strongly than measured, and neutral Au 53% more weakly, though measurements average over sites. A weaker check of sites, mostly against images of nitride alloys, passed with 9 of 10: in eight cases in GaN, AlN and diamond (four from one experiment) r²SCAN puts the solute on the observed side of the core, as its size alone would, and in GaN it picks the dislocation that gathers more Al, but not the one that gathers more Mg. Binding energies in other hosts, and the charge levels, are unchecked. In 15 repeats, a cell with 1.8 times the atoms changed r²SCAN's binding by 0.025 eV (3%) on average, and by up to 0.08 eV (20%) for a charged dopant in GaAs. In 5, a longer line changed it by 0.016 eV (1%) on average. In 29 random cases, two searches from different seeds, one twice as wide and neither with exchanges of atoms, gave main values within 0.05 eV in 25. For a vacancy and an interstitial in SiC they differed by 0.6 and 0.7 eV (19 and 66%). In 6 cases the energy at some charge differed by over 0.1 eV, so the other charges and the levels are less sure. On 67 bindings in 14 semiconductors, r²SCAN in VASP differed by 0.024 eV (2%) on average, and at most by 0.18 eV (43%), for Cu in InP. That leaves out five in which VASP ended in another spin state, and those in which it gave no value. In 58 tests of r²SCAN, PBEsol and RPBE on small cells, these settings gave forces within 0.5% of those at 600 eV with the default cores.", "charge": {"at_the_core": 0, "in_the_perfect_crystal": 0}, "binding_energy_eV": {"r²SCAN": 0.93, "HSE06": 0.94, "dielectric-dependent r²SCAN hybrid": 0.97}, "by_charge": {"+2": {"r²SCAN at the core": "leaves holes in a band", "r²SCAN in the perfect crystal": "leaves holes in a band"}, "+1": {"r²SCAN at the core": "leaves holes in a band", "r²SCAN in the perfect crystal": "4 B + 6 P at 2.05–2.34 Å, 1.0 μB, and metastable, as freeing carriers to a band gains 0.10 eV"}, "0": {"r²SCAN at the core": "3 B + 3 P at 1.98–2.23 Å, 0.0 μB", "r²SCAN in the perfect crystal": "4 B + 6 P at 2.04–2.34 Å, 0.0 μB", "binding_eV": {"r²SCAN": 0.93, "HSE06": 0.94}}, "−1": {"r²SCAN at the core": "4 B + 5 P at 2.09–2.56 Å, 1.0 μB", "r²SCAN in the perfect crystal": "not calculated"}, "−2": {"r²SCAN at the core": "3 B + 4 P at 2.00–2.48 Å, 0.0 μB", "r²SCAN in the perfect crystal": "not calculated"}}, "charge_levels": {"about": "Transitions between the charges that count, in eV above the perfect crystal's valence edge, so with no shallow, hydrogen-like ones. HSE06 has only the charges that r²SCAN makes stable, or nearly so, in or near its gap, at the core or in the crystal. The core's are given only within the window in which the clean core stays neutral, as judged by the clean array's bands and by opening a bond to trap two carriers.", "r²SCAN": {"crystal's_gap": 1.42, "in_the_perfect_crystal": "none found", "window": [0.15, 1.15], "at_the_core": {"0/−2": 1.06}, "binding_eV_with_the_Fermi_level_at_the_window's_ends": [0.93]}, "HSE06": {"crystal's_gap": 1.96, "in_the_perfect_crystal": {"+1/0": 0.24}, "window": [0.16, 1.68], "at_the_core": {"0/−2": 1.45}, "binding_eV_with_the_Fermi_level_at_the_window's_ends": [0.87, 1.41]}}, "by_place": {"about": "r²SCAN's binding at each unlike place that it relaxed, with the charge 0 there and in the perfect crystal.", "columns": ["x from the core's middle (Å)", "y", "the clean site's volume (% over the crystal's)", "nearest atoms", "binding (eV)"], "rows": [[0.0, 0.8, 5.6, "3 B + 3 P at 1.98–2.23 Å", 0.93], [0.7, 0.6, 4.7, "3 B + 4 P at 2.04–2.46 Å", 0.9], [-0.8, -1.7, 2.8, "4 B + 5 P at 2.07–2.46 Å", 0.71]]}, "structures_in_r²SCAN": {"about": "Of the main states. Atoms are given in Å from the guest, with z along the line, and at the core y normal to {111}. The crystal's nearest neighbours are 1.96 Å apart. An interstitial's clean site is the six nearest atoms of the clean cell. A Löwdin charge depends on its basis, and suits only a comparison of the two places.", "clean_core": {"period_ang": 6.42, "in_6.42_ang_of_line": {"rings_of_3_4_5_or_7_atoms": {"5": 3}, "atoms_without_their_four_usual_neighbours": {"P bonded to 3 B and 1 P": 2}}, "shortest_and_longest_bonds_ang": {"B–P": [1.9, 2.08], "P–P": [2.35, 2.35]}, "least_and_greatest_bond_angle_deg": [92, 123]}, "at_the_core": {"ang_from_the_core's_middle": 0.8, "side": "away from the extra half-plane (stretched)", "clean_site's_Voronoi_volume_percent_over_the_crystal's": 5.6, "nearest_atoms": "3 B + 3 P at 1.98–2.23 Å", "host_atoms_that_moved_over_0.3_bonds": 0, "Lowdin_charge_e": 0.65, "moment_added_to_the_cell_muB": 0.0, "atoms": ["Ni 0.00 0.00 0.00", "B 0.58 1.85 0.41", "B -1.85 -0.82 -0.27", "P 0.01 -1.78 -1.08", "P -1.74 1.16 0.03", "B 1.72 -0.89 -0.88", "P 1.46 1.19 -1.20", "P 1.46 1.14 2.09", "B 1.57 -0.84 2.39", "P 2.55 -1.52 0.79", "P -2.70 -1.50 1.33", "B 0.40 1.79 -2.86", "P -0.11 -1.65 3.06", "B -2.52 1.85 -1.59", "B -2.50 1.85 1.67"]}, "in_the_perfect_crystal": {"nearest_atoms": "4 B + 6 P at 2.04–2.34 Å", "host_atoms_that_moved_over_0.3_bonds": 0, "Lowdin_charge_e": 0.68, "moment_added_to_the_cell_muB": 0.0, "relaxation_volume_from_the_cell's_pressure_ang3": 7.7, "atoms": ["Ni 0.00 0.00 0.00", "B 0.01 2.04 0.01", "B -1.93 -0.69 0.01", "B 0.97 -0.69 -1.66", "B 0.97 -0.69 1.67", "P -1.90 1.34 0.01", "P 0.96 1.34 -1.64", "P -0.94 -1.35 -1.64", "P 0.96 1.34 1.65", "P -0.95 -1.35 1.65", "P 1.91 -1.35 0.00"]}}, "run_times": ["r²SCAN relaxation of the host alone in the dipole's cell, with a search for lower electronic states, in our DFT code (576 atoms): 23 s on one H100.", "a search of a defect's sites and shapes, with the learned potential PET-OMat, 2 runs (576 atoms): 437 to 700 s each on 16 vCPUs (AMD EPYC 9755).", "r²SCAN relaxation of the defect in the dipole's cell, with a search for lower electronic states, in our DFT code, 28 runs (577 atoms): 26 to 52 s each on one H100.", "relaxations with a learned potential, and not DFT, 12 runs (577 atoms): 5 to 25 s each on one shared H100.", "r²SCAN relaxation of the host after the guest has left, in the dipole's cell, with a search for lower electronic states, in our DFT code, 2 runs (576 atoms): 20 to 26 s each on one H100.", "HSE06 single point of the defect in the dipole's cell, with a search for lower electronic states, in our DFT code, 4 runs (577 atoms): 42 to 46 s each on one H100.", "HSE06 single point of the host alone in the dipole's cell, with a search for lower electronic states, in our DFT code (576 atoms): 33 s on one H100.", "r²SCAN relaxation of carriers that the clean core traps, in the dipole's cell, with a search for lower electronic states, in our DFT code, 2 runs (576 atoms): 20 to 26 s each on one H100.", "HSE06 single point of carriers that the clean core traps, in the dipole's cell, with a search for lower electronic states, in our DFT code (576 atoms): 36 s on one H100.", "dielectric-dependent r²SCAN hybrid single point of the defect in the dipole's cell, with a search for lower electronic states, in our DFT code (577 atoms): 50 s on one H100.", "dielectric-dependent r²SCAN hybrid single point of the host alone in the dipole's cell, with a search for lower electronic states, in our DFT code (576 atoms): 44 s on one H100.", "r²SCAN relaxation of the host alone in the perfect supercell, with a search for lower electronic states, in our DFT code (576 atoms): 20 s on one H100.", "r²SCAN relaxation of the defect in the perfect supercell, with a search for lower electronic states, in our DFT code, 7 runs (577 atoms): 24 to 43 s each on one H100.", "HSE06 single point of the defect in the perfect supercell, with a search for lower electronic states, in our DFT code, 2 runs (577 atoms): 44 to 216 s each on one H100.", "HSE06 single point of the host alone in the perfect supercell, with a search for lower electronic states, in our DFT code (576 atoms): 32 s on one H100.", "dielectric-dependent r²SCAN hybrid single point of the defect in the perfect supercell, with a search for lower electronic states, in our DFT code (577 atoms): 49 s on one H100.", "dielectric-dependent r²SCAN hybrid single point of the host alone in the perfect supercell, with a search for lower electronic states, in our DFT code (576 atoms): 41 s on one H100."]}